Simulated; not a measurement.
{"formula": "Y4N2S", "space_group": "C2/m", "property": "relaxed structure and formation energy", "method": {"name": "r²SCAN", "program": "dft", "known_error": "On compounds other than oxides and halides in our tests, it missed measured formation enthalpies by 0.06 eV per atom and volumes by 1.6% on average. Its competing phases and elements may have used any of our builds. Put on one zero, their energies agreed within 0.13 meV per atom in nine of ten, but about one magnetic run in fifty ended in another state."}, "notes": ["A learned potential took the relaxation's first steps, and DFT finished it. No distortion of lower symmetry was looked for, except any that an order of spins or orbitals brings, so the crystal may be unstable against one.", "In our tests the cohesive energies of 22 transition metals missed by 0.4 eV per atom on average, and a compound carries its elements' errors in proportion.", "The states at the Fermi level are averaged over about 0.1 eV.", "A label such as Y1 counts that element's sites, in the structure's order.", "The formation energy is relative to hcp Y (ferromagnetic in r²SCAN, unlike the real metal; the moments lower that metal by about 40 meV per Y atom), N₂ molecules and orthorhombic S₈.", "Our list of phases has no other structure of this formula, so none was compared."], "structure": {"cell": {"a": 13.818, "b": 3.564, "c": 6.138, "beta": 115.82}, "sites": [["Y", "4i", 0.1431, 0, 0.8062], ["Y", "4i", 0.3573, 0, 0.6839], ["N", "4i", 0.2569, 0, 0.2512], ["S", "2a", 0, 0, 0]], "relaxed_in": "r²SCAN", "before_relaxation": {"source": "a calculated one from the Alexandria database", "space_group": "C2/m", "cell": {"a": 13.899, "b": 3.577, "c": 6.154, "beta": 116.05}, "sites": [["Y", "4i", 0.1431, 0, 0.8065], ["Y", "4i", 0.3573, 0, 0.6875], ["N", "4i", 0.2567, 0, 0.2532], ["S", "2a", 0, 0, 0]]}}, "values": {"formation_energy_eV_per_atom": -1.652, "energy_above_hull_meV_per_atom": 117, "cohesive_energy_eV_per_atom": 5.8, "band_gap_eV": 0.0, "states_at_fermi_level_per_eV_per_atom": 0.4, "unenhanced_sommerfeld_coefficient_mJ_per_K2_per_mol_of_atoms": 0.94, "density_g_per_cm3": 5.07, "volume_Å3_per_atom": 19.44, "magnetic_order": "antiferromagnetic", "kind_of_order_is_decided_in_this_method": true, "net_moment_μB_per_formula_unit": 0.0, "dimensions_of_bonding": 3, "is_polar": false, "nearest_neighbours_Å": {"Y–N": 2.37, "Y–S": 2.71}, "neighbours": {"Y1": "3 N (2 at 2.37 and 1 at 2.49 Å), 1 S at 2.71 Å and 9 Y at 3.36 to 3.60 Å", "Y2": "3 N (1 at 2.40 and 2 at 2.52 Å), 2 S at 2.74 Å and 9 Y at 3.35 to 3.60 Å", "N": "6 Y at 2.37 to 2.52 Å", "S": "6 Y (2 at 2.71 and 4 at 2.74 Å)"}, "lowest_mixture_of_other_formulas": [{"formula": "YN", "space_group": "Fm-3m", "share_of_atoms": 0.571, "formation_energy_eV_per_atom": -1.959, "structure_is_from": "the Materials Project"}, {"formula": "Y6S5", "space_group": "C2/m", "share_of_atoms": 0.314, "formation_energy_eV_per_atom": -2.068, "structure_is_from": "Alexandria"}, {"formula": "Y", "share_of_atoms": 0.114}], "energy_above_that_mixture_meV_per_atom": 117}, "notes_on_the_results": {"notes": ["The hull is built from a list of measured and predicted phases of these elements, in the same method. Most of those were relaxed by a learned potential and then loosely by DFT, which in a few left the potential's cell as it was. Unlike the crystal, the competing phases and elements weren't searched for opposed orders of spins that no one atom holds, which could lower some of them.", "Through its 3 N and 1 S, Y1 shares edges with 5 Y, and corners with 10 Y (Y–N/S–Y 94 to 180°). Through its 3 N and 2 S, Y2 shares edges with 8 Y, and corners with 9 Y (Y–N/S–Y 94 to 180°).", "Each spin is spread over several atoms or lies between them. The spin density's absolute value adds up to 0.95 μB per formula unit, and the moments within atomic spheres, without their signs, to 0.23. The state that counts as parallel spins has a net moment of 0.70 μB per formula unit. DFT often gives a metal weak moments that the real one lacks, so this one's may not be real."]}, "run_times": {"relaxation_and_ground_state": ["The learned potential PET-MAD, first guess at the structure, which DFT may not use (7 atoms): 12 s on 4 vCPUs (Intel Xeon).", "r²SCAN single point, 9 runs (7 atoms): from 7 s (240 k-points, light settings) to 31 s (240 k-points, spin-polarised, light settings) on 4 vCPUs (AMD EPYC), summing to 2.5 min.", "r²SCAN single point, 3 runs (spin-polarised): from 10 s (14 atoms, 120 k-points, light settings) to 16 s (7 atoms, 648 k-points) on 16 vCPUs, summing to 41 s.", "r²SCAN relaxation, 2 runs (7 atoms, 288 k-points, 5 steps): 9 s and 18 s (spin-polarised) on 16 vCPUs (AMD EPYC).", "r²SCAN single point, 18 runs (spin-polarised): from 12 s (14 atoms, 64 k-points, light settings) to 4.6 min (14 atoms, 324 k-points) on 4 vCPUs (Intel Xeon), summing to 23 min.", "r²SCAN single point, 2 runs (14 atoms, 900 k-points, spin-polarised): 45 s to 2.5 min each on 16 vCPUs (Intel Xeon).", "r²SCAN relaxation (14 atoms, 384 k-points, spin-polarised, 4 steps): 91 s on 16 vCPUs (Intel Xeon).", "r²SCAN single point with band energies (14 atoms, 384 k-points, bands at 236 k-points, spin-polarised): 64 s on 16 vCPUs (Intel Xeon).", "Together these used 3.5 vCPU-hours."]}}